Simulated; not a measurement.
{"formula": "Ba2Sr(BO3)2", "space_group": "R-3m", "property": "lattice thermal conductivity", "of": {"temperature_K": 600}, "method": {"name": "the phonons' Boltzmann equation with three-phonon, four-phonon and isotope scattering, and wave-like tunnelling between branches, on forces from r²SCAN", "program": "The DFT code, phono3py 4.13 and FourPhonon 1.3, with our own scripts for the force constants", "known_error": "In our tests near 300 K, some in PBEsol, crystals that were too anharmonic for this method or had imaginary modes came out at 0.3 to 4 times the measured value."}, "notes": ["The crystal is taken as perfectly ordered, and any mixing of its elements on one kind of site, as in a solid solution, would usually lower the conductivity, and greatly if their masses differ widely.", "Wavevectors q are in the reciprocal axes of the conventional cell.", "The remaining notes are on the crystal's structure and ground state.", "The gap in r²SCAN is typically 20 to 30% too narrow, by our tests."], "caution": "Some of these results are doubtful; see the notes after them.", "structure": {"cell": {"a": 5.517, "c": 18.761}, "sites": [["Ba", "6c", 0, 0, 0.2111], ["Sr", "3a", 0, 0, 0], ["B", "6c", 0, 0, 0.4231], ["O", "18h", 0.1449, 0.8551, 0.5771]], "relaxed_in": "r²SCAN", "starting_structure": "a calculated one from the Open Quantum Materials Database"}, "values": {"conductivity_W_per_m_K": null}, "ground_state": {"method": "r²SCAN", "program": "dft", "energy_above_hull_meV_per_atom": 7, "magnetic_order": "none"}, "notes_on_the_results": {"notes": ["The conductivity isn't settled, since at 600 K the calculated widths of its phonons are on average 10.9% of their frequencies, and we trust this perturbation theory only up to 8%. Without four-phonon scattering, whose calculated rates are unsure once they are so high, the mean width would be 6.8%. The fitted force constants give no imaginary phonon.", "The solution itself came to 0.94 W/(m K), as a mean over directions. That and the figures below may be far off, and count as no values. In our tests, crystals that were too anharmonic mostly came out at 0.4 to 0.9 times their measured conductivities, but CuI at 4 times. The force constants were fitted to the forces in 92 randomly displaced supercells, with Born charges found by perturbation theory with r²SCAN.", "By direction, the solution came to 1.00 W/(m K) in the plane of a and b, and 0.82 along c.", "The heat capacity is 2.43 MJ/(m³ K). In displacements as large as classical thermal motion's, the cubic forces are 20% of the harmonic ones. The strongest bonds set that figure, which says little of a loosely held atom. Over all the modes, most of which carry little heat, the phonons' widths are on average 10.9% of their frequencies, and would be 6.8% without four-phonon scattering. Four-phonon collisions make 36% of the scattering of those that carry the heat.", "Half of the heat is carried by phonons below 58 cm⁻¹, and nine tenths below 240, in a spectrum that reaches 1324 and whose widest gap runs from 928 to 1204. Half is carried by free paths of over 1.7 nm, in modes that hold 1.8% of the heat capacity. Half is carried by phonons that are faster than 2.2 km/s, and half by those that live longer than 0.95 ps. These medians follow whichever modes still carry the heat, so more scattering can raise them.", "By frequency, in steps of 100 cm⁻¹ from zero, the shares of the heat are 62, 24, 7, 1, 0 and 2%, with 4% above 600. By branch, counted from the lowest at each wavevector, the first 6 carry 23, 14, 20, 3, 4 and 5%, and the other 27 together 30%.", "These are the 8 modes with the largest shares of the heat on this mesh of 729 wavevectors, each with its number of equivalent wavevectors, its frequency, speed and lifetime, and their joint share: branch 3 at q = (0, 0, 1/3), ×2, 24 cm⁻¹, 4.1 km/s, 20 ps, 6.7%; branch 1 at q = (1/9, 0, 0), ×6, 18 cm⁻¹, 2.2 km/s, 12 ps, 4.6%; branch 1 at q = (0, 1/9, 1/3), ×6, 24 cm⁻¹, 2.3 km/s, 8.5 ps, 2.9%; branch 3 at q = (1/9, 0, 1/3), ×6, 50 cm⁻¹, 5.0 km/s, 1.8 ps, 2.9%; branch 3 at q = (1/9, 0, 0), ×6, 44 cm⁻¹, 5.2 km/s, 1.2 ps, 2.6%; branch 1 at q = (0, 0, 1/3), ×2, 14 cm⁻¹, 2.3 km/s, 20 ps, 2.1%; branch 2 at q = (0, 0, 1/3), ×2, 14 cm⁻¹, 2.3 km/s, 20 ps, 2.1%; branch 3 at q = (1/9, 0, 2/3), ×6, 61 cm⁻¹, 3.7 km/s, 2.9 ps, 2.0%. The modes nearest Γ also stand for the longer waves that the mesh misses, so their shares, and those of the lowest frequencies, depend on the mesh. The four-phonon rates are sampled at random, so the lifetime and share of a mode that is scattered mostly that way can be far off.", "It would be 36% higher without four-phonon scattering, 1% higher with one isotope of each element, and 1% lower by relaxation times, which treat every collision as resisting the flow. Tunnelling between modes gives 45% of it, or 0.42 W/(m K), which is left out of the shares of the heat above. Our own correction for the longest sound waves, which phono3py's mesh samples poorly, gives 6% of the conductivity. In grains of 100 nm, whose walls scatter every phonon, it is 0.89 W/(m K), or 95% as much. That includes 0.42 W/(m K) of tunnelling, which was calculated again with the walls' scattering added to the modes' widths. Of the heat in those grains, tunnelling aside, half is carried below 65 cm⁻¹ and nine tenths below 259, and the lowest three branches carry 52%. With tunnelling, the conductivity within such a grain is 0.97 W/(m K) along a, 0.97 along b and 0.72 along c. Tunnelling isn't calculated again for the mean values without four-phonon scattering and with one isotope of each element, but is held at 0.42 W/(m K).", "By the fitted force constants, the lowest optical mode at Γ is 78 cm⁻¹, with 57% of its kinetic energy on O and 38% on Ba; and the lowest mode of the waves that double the cell, at q = (1/2, 0, 1/2), is 45 cm⁻¹, moving the atoms mostly along c, with 71% of its kinetic energy on Ba, 14% on Sr and 14% on O. A mode can be low because its atoms are heavy, so these shares needn't show which atom is held most loosely.", "At 600 K its phonons are strongly damped. Heat then also shifts their frequencies, which is left out, and can change the value by a third or more.", "A separate calculation of its harmonic spectrum, by frozen waves, found no imaginary mode at its own wavevectors.", "The remaining notes are on the crystal's structure and ground state.", "The crystal lies 7 meV per atom above another structure of this formula, one from OQMD in space group C2/m."]}, "run_times": {"this_property": ["Drawing of randomly displaced supercells: 1 s on 4 vCPUs (Intel Xeon).", "r²SCAN single point, 62 runs: from 10 s (33 atoms, 2×2×2 k-mesh) to 31 s (44 atoms, 2×2×2 k-mesh) on 4 vCPUs, summing to 21 min.", "r²SCAN single point, 34 runs (55 atoms): from 4 s (6 k-points) to 19 s (2×2×2 k-mesh) on 16 vCPUs, summing to 5.2 min.", "r²SCAN DFPT permittivity and Born charges with their ground state (11 atoms, 4×4×4 k-mesh, further k-points of its own for the field's response): 8 s on 16 vCPUs (Intel Xeon).", "phono3py and FourPhonon, phonon Boltzmann transport with three-phonon scattering and randomly sampled four-phonon processes, after a fit of force constants to given forces (11 atoms, 729 three-phonon q-points): 2.5 min on 16 vCPUs (Intel Xeon).", "Together these used 3.5 vCPU-hours."]}}